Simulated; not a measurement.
{"formula": "Cu9Ga4", "space_group": "P-43m", "property": "dilute substitutional solute", "of": {"solute": "P"}, "method": {"name": "r²SCAN supercell, relaxed in a fixed cell and corrected for its strain", "program": "dft", "known_error": "In pure non-magnetic metals, plain r²SCAN missed 22 measured heats of solution by 0.13 eV on average and up to 0.5, 32 changes of volume by 0.6 Å³ and up to 3.8, with transition metals' the worst, and 18 bindings with a vacancy by 0.07 eV and up to 0.2, and all three heats at saturation were 0.3 to 0.7 eV too high; no compound was checked."}, "notes": ["An element's sites are numbered in the order in which the structure lists them."], "values": {"replaces": "Cu", "site": ["Cu", "4e", 0.1047, 0.1047, 0.1047], "heat_of_solution_from_its_element_eV": 0.22, "chemical_potential_of_the_replaced_atom_for_that_heat_from_its_element_eV": -0.11, "heat_of_solution_at_saturation_eV": 1.06, "change_of_volume_Å3_per_solute_atom": 2.3}, "structure": {"cell": {"a": 8.651}, "sites": [["Cu", "4e", 0.1047, 0.1047, 0.1047], ["Cu", "4e", 0.33, 0.33, 0.33], ["Cu", "4e", 0.826, 0.826, 0.826], ["Cu", "6f", 0.3554, 0, 0], ["Cu", "6g", 0.1444, 0.5, 0.5], ["Cu", "12i", 0.183, 0.183, 0.5299], ["Ga", "4e", 0.6227, 0.6227, 0.6227], ["Ga", "12i", 0.3091, 0.3091, 0.0343]], "relaxed_in": "r²SCAN", "starting_structure": "a calculated one from the Materials Project"}, "ground_state": {"method": "r²SCAN", "program": "dft", "energy_above_hull_meV_per_atom": 0, "magnetic_order": "none"}, "notes_on_the_results": {"notes": ["One atom of P took the place of one of Cu or Ga in a supercell of 104 atoms that repeats every 12.2 Å, and the atoms were relaxed in the fixed cell. Each of eight unlike sites was calculated.", "Its heat of solution on Cu1 is 0.22 eV, counted from black P (space group Cmce; measured enthalpies usually start from red P or else from white P, which lies higher). That is for the growth of the host that favours the solute most, with a chemical potential, counted from the element at 0 K, of −0.11 eV for Cu, in equilibrium with solid Cu₁₀Ga₇ (structure by analogy). The heat would be 0.48 eV on Ga2, 0.57 eV on Ga1, 0.86 eV on Cu4, 1.32 eV on Cu6, 1.37 eV on Cu3, 1.89 eV on Cu5 and 2.12 eV on Cu2, in the growth that favours each. So those differences needn't be site preferences. The P prefers the site of Cu1 to that of Ga2 by 0.40 eV where the host is grown poorest in Cu, and the site of Cu1 to that of Ga2 by 0.20 eV where it is poorest in Ga. At saturation the heat on Cu1 is 1.06 eV, with chemical potentials, counted from the elements at 0 K, of −0.78 eV for P and −0.05 eV for Cu, in equilibrium with solid Cu₃Ga from the Materials Project and solid GaP from the Materials Project. The higher the heat at saturation, the less dissolves.", "With the P on Cu1, relaxing moves the nearest atoms: 9 Cu by between 0.08 Å inwards and 0.08 Å outwards; 3 Ga by 0.09 Å outwards. The P ends 0.36 Å off the site, and as nearest neighbours has 9 Cu at 2.36 to 2.50 Å and 3 Ga at 2.91 Å. By the cell's stress and the host's bulk modulus, each atom of P would swell the crystal by 2.3 Å³, or 19% of a mean atom's volume. This state has no moments, and no run started with one on the solute.", "On Ga2 the P would change the volume by −0.4 Å³, and has 11 Cu at 2.34 to 3.19 Å. On Ga1 it would change the volume by −0.2 Å³, and has 9 Cu at 2.42 to 2.51 Å and 3 Ga at 2.98 Å. On Cu4 it would change the volume by +3.4 Å³, and has 9 Cu at 2.38 to 2.68 Å and 4 Ga at 2.97 Å. On Cu6 it would change the volume by +4.9 Å³, and has 6 Cu at 2.29 to 2.97 Å and 5 Ga at 2.63 to 2.84 Å.", "No site between the atoms was calculated. Each cell was relaxed again after the P had been pushed 0.3 Å off its place, so that no symmetry could hold it. That gained no more than 0.02 eV. A lower form may still have been missed. Zero-point motion and the entropy of vibrations are left out."]}, "run_times": {"this_property": ["Choice of a supercell: 3 s on 16 vCPUs (Intel Xeon).", "r²SCAN single point, 19 runs: from 81 s (52 atoms, 250 k-points) to 21 min (104 atoms, 5×5×5 k-mesh) on 16 vCPUs, summing to 1.8 h.", "r²SCAN relaxation in a fixed cell, 24 runs (104 atoms, 16 k-points): from 63 s (4 steps) to 8.3 min (5 steps) on 16 vCPUs, summing to 85 min.", "Together these used 51 vCPU-hours.", "Its runs, timed or not, include those on the perfect crystal, but not any shared ones behind its elements' energies and its competing phases."]}}